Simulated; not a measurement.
{"formula": "K2LiNp3S8", "space_group": "P1", "property": "Mössbauer parameters", "of": {"nucleus": "237Np"}, "method": {"name": "r²SCAN+rVV10", "program": "dft", "known_error": "In our tests its isomer shifts missed 6 measured ones by 6 mm/s on average, of a range of 92."}, "notes": ["The parameters are for atoms at rest. They are calculated with harder PAW data than usual. Velocities are for the γ ray of 59.54 keV. The coupling is eQVzz, for the ground level's tabulated quadrupole moment Q of +3886 mb (Stone, IAEA, INDC(NDS)-0833, 2021). A site's number counts its element's sites in the structure's order.", "The isomer shift is against NpAl₂, from the density at the nucleus by a straight line that is fitted to the measured shifts of 6 sites. So few sites, of which only one is in a metal, make the known error itself unsure. The one of Np(VI) was missed by 16 mm/s when it was left out of the fit. We haven't compared this nucleus's calculated couplings with measured ones.", "Spin–orbit coupling is left out, which can move the gradients at and beside Np. In our tests it moved some heavy elements' by next to nothing, and Bi's in Bi₂Se₃ by over half.", "The gradients are those of the magnetic state, whose order, uneven filling of the orbitals or slight distortion can give a site a gradient or an asymmetry that the structure's symmetry forbids.", "The remaining notes are on the crystal's structure and ground state.", "A partly filled 5f shell has several states in r²SCAN, and a calculation can end in one that is up to 0.1 eV per atom above the lowest, with another gap and another ranking of the magnetic orders. An order of the 5f electrons can distort a crystal far more here than it really does: in our tests it strained a cubic one by 3.5%.", "The ground state's moments on neptunium are the spins alone, without the orbital moments that spin–orbit coupling brings. The real moments on neptunium, and their order, may be quite different, or they may vanish.", "r²SCAN puts the filled 5f levels of neptunium too high and the empty ones too low, so the real gap may be much wider than r²SCAN's.", "r²SCAN+rVV10 can choose the wrong magnetic order, or give one to a crystal that really has none."], "caution": "The crystal's structure or ground state is in some doubt; see the notes after the results.", "values": {"sites": {"Np1": {"isomer_shift_mm_per_s": -4, "quadrupole_coupling_mm_per_s": null}, "Np2": {"isomer_shift_mm_per_s": -18, "quadrupole_coupling_mm_per_s": null}, "Np3": {"isomer_shift_mm_per_s": -4, "quadrupole_coupling_mm_per_s": null}}, "mean_isomer_shift_mm_per_s": -9}, "structure": {"cell": {"a": 7.955, "b": 7.962, "c": 8.722, "alpha": 94.12, "beta": 112.56, "gamma": 119.69}, "sites": [["K", "1a", 0, 0, 0], ["K", "1a", 0.2662, 0.6669, 0.9415], ["Li", "1a", 0.2934, 0.1796, 0.4862], ["Np", "1a", 0.2568, 0.6674, 0.4394], ["Np", "1a", 0.7578, 0.6676, 0.4346], ["Np", "1a", 0.7618, 0.1735, 0.4377], ["S", "1a", 0.1848, 0.8843, 0.6283], ["S", "1a", 0.201, 0.4036, 0.6165], ["S", "1a", 0.3217, 0.9368, 0.267], ["S", "1a", 0.3295, 0.4546, 0.2505], ["S", "1a", 0.7049, 0.9059, 0.6211], ["S", "1a", 0.7329, 0.431, 0.627], ["S", "1a", 0.7889, 0.9124, 0.2496], ["S", "1a", 0.8083, 0.4318, 0.2466]], "relaxed_in": "r²SCAN+rVV10", "starting_structure": "a calculated one from the Alexandria database"}, "ground_state": {"method": "r²SCAN+rVV10", "program": "dft", "energy_above_hull_meV_per_atom": 106, "magnetic_order": "ferromagnetic", "kind_of_order_is_decided_in_this_method": false}, "notes_on_the_results": {"notes": ["At Np1 the calculation gives a quadrupole coupling eQVzz of +46.16 mm/s, from Vzz = +23.6 at 64° to its shortest bond (to S) and η = 0.29, with Vzz in 10²¹ V/m².", "At Np2 the calculation gives a quadrupole coupling eQVzz of +31.87 mm/s, from Vzz = +16.3 at 62° to its shortest bond (to S) and η = 0.62, with Vzz in 10²¹ V/m².", "At Np3 the calculation gives a quadrupole coupling eQVzz of +46.39 mm/s, from Vzz = +23.7 at 64° to its shortest bond (to S) and η = 0.29, with Vzz in 10²¹ V/m².", "No quadrupole coupling is given as a value, since the f shell may be partly filled, and this calculation can't be relied on for which of its orbitals are filled.", "No hyperfine field is given, since at Np it usually comes mostly from the 5f electrons' orbital moment, which needs spin–orbit coupling.", "The remaining notes are on the crystal's structure and ground state.", "The crystal's relaxation began in space group R3m with 14 atoms in the primitive cell, and didn't keep that symmetry.", "The magnetic order is undecided, since an order that lay near or below parallel spins in rougher runs has no final run on this structure.", "Relaxing the crystal in its magnetic order failed or led to another order, so its structure is not its own minimum."]}, "run_times": {"this_property": ["r²SCAN+rVV10 single point with electric field gradients (28 atoms, 48 k-points, spin-polarised, 800 eV cutoff): 2.5 h on 16 vCPUs (Intel Xeon)."]}}